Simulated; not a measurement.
{"step": "Mo(C2H5)F5* + H* → MoF5* + C2H6*", "face": "Mo(110)", "about": "Part of a network of reactions for the thermal atomic layer deposition of Mo on itself. The slab was cut from the crystal at rev-vdW-DF2's lattice (a = 3.149 Å), and is 6.7 Å thick, with its lowest 50% of atoms held. In rev-vdW-DF2's tests of this slab with Cl, CO and an adatom, a finer k-mesh than the energies' moved an energy of adsorption by up to 0.03 eV (1.5%), a wider cell (where the site was the same) by 0.02 eV (0.8%), and more held layers by 0.02 eV (0.9%), where the percentages are of those energies' mean size. ", "method": "Plane-wave PAW DFT in our DFT code. rev-vdW-DF2 made the structures and vibrations, from starts that learned potentials proposed, and r²SCAN+rVV10, optB88-vdW and RPBE are single points on those structures. optB88-vdW is close kin to rev-vdW-DF2, so their agreement shows little, and RPBE has no dispersion, so it binds large fragments too weakly. A star marks what is adsorbed. Each fragment is alone in its cell on a clean face, where a film that grows is crowded and rough. Energies are electronic, with no zero-point energy unless they say so. The slab is Mo64, with its lowest 32 atoms held, in a cell of 1.12 nm² by 27.5 Å, with a dipole correction. Its k-mesh is 2×2 shifted for structures and 3×3 for energies, which are extrapolated from a Gaussian smearing of 0.2 eV. Each energy had a search for lower electronic states. rev-vdW-DF2's also tested for a magnet, and the other methods have spin only where it found one. Wavenumbers are with the slab held still, so by the reduced mass the stretch of a bond to one of its atoms is too low, by up to about half where that atom is much the lighter. Reactants and products are each at their lowest found, and apart, from runs that aren't among those timed here. For a metal complex that any cycle doses, a whole silane, H2, O2, O3 and N2O, that is only among the forms in which it lands from the gas. Atoms count as bonded within 1.22 times the sum of their covalent radii plus 0.1 Å, and hollows of different stacking aren't told apart.", "search": "The learned potential PET-MAD began 36 scans and 80 guesses with the bonds half made, and refined the lowest, which it also tried at 24 other places. Another learned potential climbed from 32 copies of the lowest tops. DFT tried 2 of the lowest paths, and a lower one may exist. Moves between sites and conformers are taken to be faster than the step. One calculator jumped between all these structures, which is the likely cause of any warning on its trajectory's energy.", "known_errors": ["Against 15 barriers of small molecules on Ru, Rh, Ir and NiAl, derived from measurements (three are those of functionals that match molecular beams, one of them RPBE), the mean absolute error was 0.41 eV (46% of the mean size) in rev-vdW-DF2, 0.50 (55%) in r²SCAN+rVV10, 0.35 (39%) in optB88-vdW and 0.16 (18%) in RPBE. On average rev-vdW-DF2 put the 7 from the gas 0.56 eV (77%) too low, the 5 splittings on the surface 0.29 eV (31%) too low and the 3 recombinations 0.28 eV (22%) too high. In rev-vdW-DF2, 29 differences between them of over 0.2 eV (0.87 on average) were 58% off, and 86% had the right sign. So rev-vdW-DF2 missed our pass mark (0.2 eV and 25%, with differences under 50% off and 85% right in sign). RPBE met it. Trends between faces are barely tested. No measured case had a halogen, a precursor or a large ligand, or was on Mo or a silicide.", "In all 26 whole reactions that were checked against tabulated enthalpies (of metal halides, carbonyls and RuO₄), all four methods put the way from the gaseous precursor to the film too far uphill, by a mean 1.6 to 1.9 eV a molecule (47% to 57% of the mean size). Their spread doesn't show this error, and how it's shared among the steps is unknown.", "A random 162 steps were searched again on PET-MAD alone, about three times as hard and from another seed. In rev-vdW-DF2 its top was over 0.1 eV lower (about 14% of a typical barrier) in 24, and that much higher in 11. Only 10 of the lower ones were converged saddles that lead to the products, and those were at most 0.5 eV lower.", "As a test of the program alone, VASP made r²SCAN+rVV10 single points on the same structures for 1099 steps of smaller fragments without spin. Its barriers differed from our DFT code's by a mean 0.004 eV (0.6% of their mean size), and by at most 0.03."], "outcome": "On the lowest proposed path DFT couldn't converge this step's saddle, so the barrier is only an estimate, which may be too high or too low. The top is no stationary point: DFT relaxed it with its reacting coordinates held where PET-MAD's path was highest, and with springs on any other bond within the adsorbate that was about to part. Its distances from the slab were held too, as a first relaxation slid away from that point or was otherwise unsound. ", "in_rev-vdW-DF2": {"apart": {"H*": "H to 3 Mo", "MoF5*": "Mo to 4 Mo; F to 1 Mo (×4)", "C2H6*": "no bond to the slab"}, "at_the_top": {"bonds_to_the_slab_Å": {"Mo1–Mo(s)": [2.58, 2.86, 3.0], "F9–Mo(s)": [2.05], "F10–Mo(s)": [2.19, 2.24], "F12–Mo(s)": [2.26], "F13–Mo(s)": [2.15, 2.2], "H14–Mo(s)": [1.85]}, "own_bonds_Å": {"Mo1–C2": 2.46, "C2–C5": 1.5, "Mo1–F9": 2.18, "Mo1–F10": 2.16, "Mo1–F11": 1.89, "Mo1–F12": 2.02, "Mo1–F13": 2.43, "Mo1–H14": 2.05}, "bader_charge_e": -2.04, "bader_charges_e": {"Mo1": 1.69, "C2": -0.18, "C5": 0.04, "F9": -0.67, "F10": -0.71, "F11": -0.59, "F12": -0.66, "F13": -0.7}, "work_function_eV": {"clean": 4.84, "with_it": 5.17}, "d_band_centre_of_the_bonded_atoms_when_clean_eV": -0.21, "largest_move_of_a_slab_atom_Å": 0.19, "wavenumbers_cm-1": "370i 98i 29 61 78 96 111 122 154 165 174 187 201 205 240 253 283 284 314 338 368 383 441 448 589 616 639 859 906 1011 1088 1197 1349 1395 1423 1439 1465 2911 2939 2966 3003 3040", "structure_Å": "Mo1 0.00 0.00 2.31; C2 1.93 -0.66 3.69; H3 2.72 -1.04 3.04; H4 1.39 -1.50 4.16; C5 2.37 0.39 4.68; H6 1.54 0.74 5.30; H7 3.15 -0.02 5.34; H8 2.81 1.27 4.17; F9 -1.85 1.11 2.02; F10 0.72 -1.97 1.78; F11 -0.29 1.03 3.87; F12 -1.46 -1.39 2.33; F13 0.67 2.28 1.78; H14 1.92 0.16 1.61; Mo(s) 1.06 0.88 0.13; Mo(s) -1.71 0.83 -0.01; Mo(s) -0.83 -1.73 0.19; Mo(s) 2.02 -1.82 0.03; Mo(s) 0.08 3.43 0.07"}}, "notes": ["Mo(C2H5)F5* has no energy, as it relaxed to Mo(C2H5)F3* + 2 F*."], "run_times": ["a search for a fragment's poses with the learned potential PET-MAD (77 atoms): 633 s on 16 vCPUs (AMD EPYC).", "a search for a step's saddles with the learned potential PET-MAD (78 atoms): 3,161 s on 16 vCPUs (Intel Xeon).", "rev-vdW-DF2 search for a saddle and its ends in our DFT code, with the learned potential PET-MAD choosing the steps (78 atoms): 2,337 s on 16 vCPUs (AMD EPYC).", "rev-vdW-DF2 relaxation of a slab in our DFT code (64 atoms): 29 s on 16 vCPUs (AMD EPYC).", "rev-vdW-DF2 single point on a slab in our DFT code, with a search for lower electronic states, 3 runs (64 to 78 atoms): 26 to 403 s each on 16 vCPUs (AMD EPYC).", "r²SCAN+rVV10 single point on a slab in our DFT code, with a search for lower electronic states, 2 runs (64 to 78 atoms): 130 to 218 s each on 16 vCPUs (AMD EPYC).", "optB88-vdW single point on a slab in our DFT code, with a search for lower electronic states, 2 runs (64 to 78 atoms): 62 to 69 s each on 16 vCPUs (AMD EPYC).", "RPBE single point on a slab in our DFT code, with a search for lower electronic states, 2 runs (64 to 78 atoms): 35 to 73 s each on 16 vCPUs (AMD EPYC).", "searches for saddles and their ends with a learned potential, and not DFT (78 atoms): 56 s on one shared H100.", "rev-vdW-DF2 relaxation of a held top in our DFT code, with the learned potential PET-MAD choosing the steps (78 atoms): 108 s on 16 vCPUs (AMD EPYC).", "rev-vdW-DF2 force constants of an adsorbate by finite differences in our DFT code, 3 runs (78 atoms): 418 to 623 s each on 16 vCPUs (AMD EPYC)."]}